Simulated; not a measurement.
{"formula": "Y2W3O12", "space_group": "Pbcn", "property": "point defect", "of": {"defect": "O vacancy", "site": ["O", "8d", 0.236, 0.18, 0.4794]}, "method": {"name": "DD-RSH-CAM supercell at one k-point, with the atoms held where r²SCAN left them after a search in PBEsol, and corrected for its size", "program": "VASP 6.6.1, with our DFT code for the band gap and the permittivities, and pydefect 0.10.1 for the correction", "known_error": "Seven anion vacancies' levels were 0.2 eV from measured ones on average."}, "notes": ["The remaining notes are on the crystal's structure and ground state.", "A real form can lie above another if it is made at high pressure or temperature. DFT can also misrank two forms, as r²SCAN puts rutile above anatase, and hcp Co above bcc.", "In a wide-gap oxide of Ti, V, Nb, Ta, Mo or W, the gap in r²SCAN is typically 0 to 15% below the measured edge of absorption, by our tests."], "caution": "Some of these results are doubtful; see the notes after them.", "values": {"host_band_gap_eV": 8.95, "stable_charges": [2, 0, -1], "transition_levels": [{"charges": "+2/0", "above_valence_band_eV": 5.24, "below_conduction_band_eV": 3.71}, {"charges": "0/-1", "above_valence_band_eV": 8.23, "below_conduction_band_eV": 0.71}]}, "structure": {"cell": {"a": 14.05, "b": 10.05, "c": 10.158}, "sites": [["Y", "8d", 0.1179, 0.2508, 0.032], ["W", "4c", 0, 0.5256, 0.25], ["W", "8d", 0.143, 0.1085, 0.3844], ["O", "8d", 0.0329, 0.1802, 0.431], ["O", "8d", 0.0616, 0.3727, 0.8646], ["O", "8d", 0.0831, 0.4232, 0.1662], ["O", "8d", 0.139, 0.0658, 0.9121], ["O", "8d", 0.1627, 0.1394, 0.2145], ["O", "8d", 0.236, 0.18, 0.4794]], "relaxed_in": "r²SCAN", "starting_structure": "a calculated one from the Materials Project"}, "ground_state": {"method": "r²SCAN", "program": "our DFT code", "energy_above_hull_meV_per_atom": 17, "magnetic_order": "none"}, "notes_on_the_results": {"notes": ["Charges from +2 to −2 were calculated, in a supercell of 68 atoms whose images lie 10.1 Å apart. There, at one mean-value k-point, away from Γ, VASP relaxed eleven defect structures with PBEsol, and then, with r²SCAN, the best at each charge that the defect held. A relaxation stops, often at its first step in the second functional, once it is predicted to gain under 4 meV more in the first or 8 meV in the second, and that gain is counted. One that runs out of steps may have up to 50 meV left. The size correction (after Kumagai and Oba) uses a static permittivity of 5.9 to 6.3 by axis. Of three sites it is on the one that is lowest at a charge of +2, by 0.48 and 1.23 eV in PBEsol. Its other charges were started only there, and on another site its levels may differ. Of the six sites that O has, only three were calculated.", "VASP then ran DD-RSH-CAM on four of the defect's structures and on the perfect cell, with the atoms held. Those are the states that were stable in r²SCAN or might become so, and the hybrid hasn't tested any other charge. The valence-band top is the perfect cell's highest level, moved by r²SCAN's step from its k-point to the true top, and the gap of 8.9 eV is DD-RSH-CAM's by our DFT code. These values leave out spin–orbit coupling, which narrows the ground state's gap by 0.02 eV. DD-RSH-CAM's share of exact exchange falls from 100% at short range to 38% at long range, which is the inverse of the crystal's electronic permittivity, and is half way between at 0.4 Å. Where a band edge is made of d levels whose shell isn't full, DD-RSH-CAM's gap can be far too wide: by 1 to 3 eV in the monoxides from MnO to NiO (Liu et al., 2020, J. Phys.: Condens. Matter 32, 015502). In our tests it is 0.7 eV too wide in TiO₂, whose shell is empty, and in LiCoO₂, whose cobalt has no moment, it is 6.5 eV where HSE06 gives 4.2.", "As the Fermi level rises through the gap, the defect's charge goes from +2 to 0, then −1. (+2/0) lies 5.24 eV above the valence-band top and 3.71 eV below the conduction-band bottom. It takes more than one electron at once (negative U), and there the charge +1 lies 0.20 eV higher. (0/−1) lies 8.23 eV above the valence-band top and 0.71 eV below the conduction-band bottom.", "Counting from the valence-band top, the study from r²SCAN's energies, in HSE06's gap of 6.2 eV, has (+2/0) at 3.59 eV; (0/−1) at 5.88 eV. That puts (+2/0) 2.56 eV and (0/−1) 0.28 eV below HSE06's conduction-band bottom.", "At a charge of +2, one O atom nearby moves 2.7 Å, into the empty site (so that the vacancy is then on that atom's site), and then has 1 W at 1.75 Å and 1 Y at 2.36 Å. At a charge of 0, its nearest W (at first 1.78 Å away) moves about 0.1 Å inwards. At a charge of −1, with one unpaired electron and 84% of the atoms' spin on one W, its nearest W (at first 1.78 Å away) moves about 0.15 Å inwards.", "At a charge of −1, DD-RSH-CAM leaves a force of 3.2 eV/Å, net of any in the perfect cell, on an atom, so that state might gain up to some tenths of an eV by relaxing.", "At a charge of +2 the vacancy has moved from the site that is named to a neighbouring one, which may be of another kind. Only the nearest neighbours are listed, so longer bonds may be left out.", "In the study in r²SCAN, the last electron at a charge of −1 is bound hardly more deeply, if at all, than one that traps itself in the perfect crystal, which gains 0.78 eV with its self-interaction avoided. So it may belong or pass to the host, and that charge may not be stable.", "The remaining notes are on the crystal's structure and ground state.", "The crystal lies 17 meV per atom above another structure of this formula, one built by analogy in space group C2/c."]}, "run_times": {"this_property": ["Our DFT code, r²SCAN DFPT permittivity and Born charges with their ground state (68 atoms, 8 k-points, further k-points of its own for the field's response): 88 s on 16 vCPUs (AMD EPYC).", "Our DFT code, RPA@r²SCAN dielectric matrix at one q-point with its ground state (68 atoms, 1 k-point, 5,984 empty bands, 100 eV screening cutoff): 14 min on 16 vCPUs (AMD EPYC).", "Our DFT code, DD-RSH-CAM single point (68 atoms, 4 k-points): 8.3 min on 32 vCPUs (AMD EPYC).", "Our DFT code, DD-RSH-CAM's screened stand-in single point with band energies (68 atoms, 4 k-points, bands at 3 k-points): 16 min on 32 vCPUs (AMD EPYC).", "Our DFT code, r²SCAN single point (68 atoms, 8 k-points): 15 s on 16 vCPUs (AMD EPYC).", "Our DFT code, HSE06 single point with band energies (68 atoms, 4 k-points, bands at 3 k-points): 12 min on 32 vCPUs (AMD EPYC).", "Our DFT code, r²SCAN single point with band energies (68 atoms, 18 k-points, bands at 4 k-points): 21 s on 16 vCPUs (AMD EPYC).", "Our DFT code, r²SCAN DFPT Γ-point phonons, permittivity and Born charges with their ground state (68 atoms, 8 k-points, further k-points of its own for the field's response): 7.8 min on 16 vCPUs (AMD EPYC).", "pydefect, finite-size charge corrections, 15 runs: 2 to 3 s each on 4 vCPUs (Intel Xeon), summing to 34 s.", "Its runs, timed or not, include those on the perfect crystal, and the semilocal search for the defect's structures."]}}